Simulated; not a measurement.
{"formula": "Yb2MnS4", "space_group": "Fd-3m", "property": "Bader charges", "method": {"name": "r²SCAN, with Bader's analysis of the density", "program": "our DFT code", "known_error": "In our tests on over 100 crystals, our DFT code's and VASP's mean charges of an element differed by 0.01 e in the median, and by about 0.3 e at most, in perchlorates, where our DFT code's match a calculation with all the electrons."}, "notes": ["A Bader charge is not an oxidation state: in a salt it's usually smaller, and in an alloy it also counts how the atoms share the space.", "Our own script averages the atoms' charges, and gives any maximum of the density on a bond between two like atoms of a non-metal or metalloid to those atoms.", "Electrons between the atoms, as in an electride, count as an atom's unless the density has a maximum there.", "The values leave out spin–orbit coupling.", "The remaining notes are on the crystal's structure and ground state.", "r²SCAN binds trivalent Yb too weakly, by about 0.6 eV for each Yb atom beyond its usual error, and divalent YbCl₂ by 0.4, in our tests against measurement. It also puts Yb's filled 4f levels too high, which narrows the gap of a compound of divalent Yb or closes it.", "r²SCAN can give a metal moments that are too large, or that the real one lacks, and can choose the wrong order."], "caution": "The crystal's structure or ground state is in some doubt; see the notes after the results.", "values": {"mean_charges_e": {"Yb": 1.85, "Mn": 1.31, "S": -1.25}, "mean_basin_volumes_Å3": {"Yb": 14.3, "Mn": 14.5, "S": 30.1}}, "structure": {"origin_choice": 2, "cell": {"a": 10.935}, "sites": [["Yb", "16c", 0, 0, 0], ["Mn", "8b", 0.375, 0.375, 0.375], ["S", "32e", 0.2469, 0.2469, 0.2469]], "relaxed_in": "r²SCAN", "starting_structure": "a calculated one from the Materials Project"}, "ground_state": {"method": "r²SCAN", "program": "our DFT code", "energy_above_hull_meV_per_atom": 54, "magnetic_order": "ferrimagnetic"}, "notes_on_the_results": {"notes": ["The remaining notes are on the crystal's structure and ground state.", "In its magnetic order, a distortion strains the crystal by up to 0.3%, which is averaged out in the structure that is given.", "With an open 4f shell on Yb, the crystal may really have a gap: in our tests r²SCAN left none in NaYbS₂, to which HSE06 gave 2.2 eV."]}, "run_times": {"this_property": ["Our DFT code, r²SCAN single point with Bader charges (14 atoms, 300 k-points, spin-polarised): 5.7 min on 16 vCPUs (AMD EPYC)."]}}